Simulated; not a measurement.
{"material": "NiAl on CdZnTe₂(110)", "family": "semiconductors under one contact", "design": {"semiconductor": "CdZnTe2", "face": "(110)", "contact": "NiAl"}, "name": "NiAl on CdZnTe₂(110)", "semiconductor": "CdZnTe2", "semiconductor_face": "(110)", "contact": "NiAl", "contact_structure": "CsCl type", "contact_space_group": "Pm-3m", "spin": "none, so any magnetic order is left out", "terminating_element": null, "segregated_element": null, "method": "Periodic cells of alternating semiconductor and contact, each with two interfaces and its own orientation of the contact, which takes the strain. The learned potential PET-MAD chose each cell's endings and arrangement. Our DFT code then relaxed all but the semiconductor's middle in r²SCAN (PAW, 480 eV). A barrier joins r²SCAN's Fermi level to the bulk's HSE06 band edges through the electrostatic potential in that middle, with spin–orbit coupling in the valence edge. It and the interface energy are means of the cell's two interfaces. The interface energy is against the bulk semiconductor and the strained contact, whose strain energy is the learned potential's, at the chemical potentials given, which are in the middle of any range that is left free, and against the pure element for any added atoms. That with no reservoir has each cell at the potentials that favour it least, of those that the two crystals allow with the difference between the two mixed elements held as given. A relaxation has settled once its forces are under 0.12 eV/Å and the next step promises under 0.03 eV, or once they are under 0.35 eV/Å and two steps have gained under 0.03 eV.", "check_against_measurements": {"summary": "The calculated electron barriers were compared with 84 published values, for cleanly laid metals and a few silicides on 16 semiconductors, and their difference between two semiconductors under one contact was 0.42 eV off (root mean square), or 0.38 eV without two partly finished cases. Diamond, SiC, GaN and ZnO were then set aside, as their barriers had been 0.6 to 1.2 eV off in separate checks of changing the contact, and on the other eleven it was 0.30 eV off, against 0.58 eV for predicting none, with barriers that were 0.16 eV too low on average, and nearly 0.4 eV on ZnS, ZnTe and CdTe. The difference between two contacts on one III–V crystal was worse than predicting none, and so was that between two nitrides or other such compounds on Si or Ge. On Ge, counting a later comparison, six of the seven contacts that were calculated under 0.35 eV measure 0.49 to 0.60. The ordered alloys, InAs, GaSb, AlSb, AlP, BP, BAs, BeTe, CdSe, the polar faces of CdS, compound contacts on any of these but Si and Ge, hole barriers, interface energies and the effect of changing the face are unchecked.", "properties": {"electron barrier": {"bar": "missed, with an error in a change of 0.42 eV, against a bar of 0.40 and 1.50 for predicting no change, once two partly finished cases are counted", "least_change_taken_as_resolved": "0.45 eV"}}, "failed": {"a barrier's change between two contacts on one III–V crystal": "an error in a change of 0.22 eV, against a bar of 0.40 and 0.17 for predicting no change", "a barrier's change between two nitrides or other such compounds on Si or Ge": "an error in a change of 0.36 eV, against a bar of 0.40 and 0.26 for predicting no change"}}, "notes": ["every interface is clean and at 0 K; the search lets the outer 3 to 4 Å of each crystal mix, which for a reactive metal can take up most or all of the contact, as that may be only 11 Å thick", "the search is short and can miss the lowest arrangement, and the barriers have no image lowering or band bending", "the k-mesh is shifted to leave out the zone's centre, so states at a band's very edge aren't sampled; a negative barrier means that the Fermi level lies in the band, and its size is rough", "VASP supplied the band edges' small steps from the k-mesh to the true extrema, and the spin–orbit shift", "the two mixed elements' chemical potentials differ as the energies of formation of CdTe and ZnTe do, or as nearly as the contact allows", "CdZnTe₂ is an ordered crystal, which stands for the alloy with equal parts", "a parent compound's calculated gap is 0.2 to 0.4 eV too narrow, so this crystal's is probably narrower than the real alloy's"], "electron_barrier_eV": 0.52, "hole_barrier_eV": 0.96, "hse06_band_gap_eV": 1.48, "interface_energy_J_per_m2": 1.32, "interface_energy_with_no_reservoir_J_per_m2": 1.54, "values_are": "means over the cells", "cells_without_a_result": 0, "barrier_standard_error_eV": 0.11, "barrier_standard_error_is": "from these cells' scatter", "chemical_potentials_against_the_elements_eV": {"Cd": -0.56, "Zn": -0.56, "Te": -0.56, "Ni": -0.68, "Al": -0.68}, "cells": [{"contact_face": "(210)", "contact_strains_percent": [4.0, -0.4], "area_angstrom2": 57.0, "formula": "Al30Cd14Ni29Te27Zn12", "electron_barrier_eV": 0.72, "hole_barrier_eV": 0.76, "interface_energy_J_per_m2": 1.24, "k_mesh": [4, 4, 1], "largest_force_eV_per_angstrom": 0.059, "relaxation_settled": true, "thickest_mixed_layer_angstrom": 0.0, "contact_atoms": 59, "contact_atoms_over_3.6_angstrom_from_the_semiconductors": 39, "structure_from_the_learned_potential": {"lattice_angstrom": [[0.0, 6.376, 0.0], [-8.936, 0.0, 0.0], [-3.26, -2.178, 42.241]], "species": ["Al", "Al", "Al", "Ni", "Ni", "Ni", "Al", "Al", "Al", "Ni", "Ni", "Ni", "Al", "Al", "Al", "Ni", "Ni", "Te", "Cd", "Cd", "Te", "Te", "Te", "Te", "Zn", "Zn", "Cd", "Cd", "Te", "Te", "Zn", "Te", "Zn", "Te", "Te", "Cd", "Te", "Cd", "Zn", "Te", "Zn", "Te", "Te", "Cd", "Te", "Cd", "Zn", "Te", "Zn", "Te", "Te", "Cd", "Te", "Cd", "Zn", "Te", "Zn", "Te", "Te", "Cd", "Te", "Cd", "Zn", "Zn", "Te", "Te", "Te", "Te", "Cd", "Cd", "Al", "Al", "Al", "Ni", "Ni", "Ni", "Al", "Al", "Al", "Ni", "Ni", "Ni", "Al", "Al", "Al", "Ni", "Ni", "Ni", "Al", "Al", "Al", "Ni", "Ni", "Ni", "Al", "Al", "Al", "Ni", "Ni", "Ni", "Al", "Al", "Al", "Ni", "Ni", "Ni", "Al", "Al", "Al", "Ni", "Ni", "Ni"], "cartesian_positions_angstrom": [[-5.711, 3.061, -19.26], [-8.725, 3.06, -19.256], [-2.781, 3.069, -19.256], [-4.271, 4.97, -18.634], [-1.238, 4.956, -18.626], [-7.234, 4.975, -18.595], [-2.768, 0.514, -18.05], [-8.692, 0.509, -18.024], [-5.757, 0.533, -17.954], [-7.158, 2.556, -17.404], [-1.368, 2.433, -17.398], [-4.245, 2.406, -17.368], [-5.724, 4.4, -16.751], [-8.709, 4.352, -16.732], [-2.778, 4.366, -16.721], [-1.286, 6.232, -16.283], [-4.198, 6.279, -16.257], [-8.679, 1.703, -15.515], [-5.702, 1.828, -15.125], [-2.81, 1.892, -15.086], [-4.614, 4.757, -14.27], [-0.63, 4.839, -14.228], [-6.636, 1.454, -12.379], [-2.318, 1.458, -12.317], [-8.927, 0.078, -12.231], [-4.486, 6.339, -12.032], [-6.711, 3.177, -10.112], [-2.211, 3.213, -10.096], [-8.919, 4.931, -10.043], [-4.476, 4.858, -9.906], [-4.47, 0.046, -7.758], [-6.717, 1.478, -7.846], [-8.936, -0.002, -7.797], [-2.223, 1.479, -7.848], [-4.468, 4.912, -5.585], [-6.702, 3.188, -5.585], [-8.936, 4.912, -5.585], [-2.234, 3.188, -5.585], [-4.468, 0.0, -3.351], [-6.702, 1.464, -3.351], [-8.936, 0.0, -3.351], [-2.234, 1.464, -3.351], [-4.468, 4.912, -1.117], [-6.702, 3.188, -1.117], [-8.936, 4.912, -1.117], [-2.234, 3.188, -1.117], [-4.468, 0.0, 1.117], [-6.702, 1.464, 1.117], [-8.936, 0.0, 1.117], [-2.234, 1.464, 1.117], [-4.468, 4.912, 3.351], [-6.702, 3.188, 3.351], [-8.936, 4.912, 3.351], [-2.234, 3.188, 3.351], [-4.468, 0.0, 5.585], [-6.702, 1.464, 5.585], [-8.936, 0.0, 5.585], [-2.234, 1.464, 5.585], [-4.464, 4.873, 7.774], [-6.712, 3.174, 7.838], [-8.935, 4.902, 7.777], [-2.214, 3.166, 7.842], [-4.474, 0.025, 9.921], [-0.002, 6.318, 10.018], [-2.235, 1.443, 10.099], [-6.708, 1.452, 10.098], [-8.915, 4.565, 12.016], [-4.498, 4.887, 12.132], [-2.283, 2.641, 12.675], [-6.562, 2.568, 12.709], [-0.061, 6.181, 14.14], [-5.958, 6.148, 14.21], [-3.098, 6.165, 14.209], [-1.597, 1.548, 14.911], [-7.459, 1.542, 14.919], [-4.545, 1.614, 14.942], [-0.063, 3.468, 15.364], [-3.03, 3.508, 15.424], [-6.032, 3.512, 15.442], [-1.557, 5.417, 16.005], [-7.506, 5.414, 16.01], [-4.531, 5.424, 16.112], [-0.064, 0.953, 16.714], [-3.055, 0.965, 16.753], [-6.008, 0.962, 16.762], [-1.544, 2.879, 17.327], [-7.522, 2.881, 17.335], [-4.529, 2.908, 17.351], [-3.021, 4.78, 17.963], [-6.038, 4.78, 17.968], [-0.065, 4.78, 17.93], [-4.528, 0.298, 18.619], [-7.523, 0.3, 18.602], [-1.542, 0.299, 18.604], [-3.036, 2.215, 19.221], [-6.022, 2.219, 19.224], [-0.066, 2.214, 19.215], [-4.525, 4.116, 19.848], [-7.523, 4.113, 19.842], [-1.545, 4.114, 19.842], [-3.025, 6.016, 20.485], [-6.026, 6.02, 20.475], [-0.073, 6.016, 20.48], [-4.53, 1.552, 21.103], [-7.515, 1.554, 21.103], [-1.547, 1.55, 21.101], [-3.032, 3.45, 21.721], [-6.017, 3.446, 21.726], [-0.074, 3.453, 21.734], [-4.53, 5.361, 22.338], [-7.514, 5.344, 22.32], [-1.546, 5.351, 22.415]]}, "structure_relaxed_in_r2scan": {"lattice_angstrom": [[0.0, 6.376, 0.0], [-8.936, 0.0, 0.0], [-3.258, -2.197, 42.225]], "species": ["Al", "Al", "Al", "Ni", "Ni", "Ni", "Al", "Al", "Al", "Ni", "Ni", "Ni", "Al", "Al", "Al", "Ni", "Ni", "Te", "Cd", "Cd", "Te", "Te", "Te", "Te", "Zn", "Zn", "Cd", "Cd", "Te", "Te", "Zn", "Te", "Zn", "Te", "Te", "Cd", "Te", "Cd", "Zn", "Te", "Zn", "Te", "Te", "Cd", "Te", "Cd", "Zn", "Te", "Zn", "Te", "Te", "Cd", "Te", "Cd", "Zn", "Te", "Zn", "Te", "Te", "Cd", "Te", "Cd", "Zn", "Zn", "Te", "Te", "Te", "Te", "Cd", "Cd", "Al", "Al", "Al", "Ni", "Ni", "Ni", "Al", "Al", "Al", "Ni", "Ni", "Ni", "Al", "Al", "Al", "Ni", "Ni", "Ni", "Al", "Al", "Al", "Ni", "Ni", "Ni", "Al", "Al", "Al", "Ni", "Ni", "Ni", "Al", "Al", "Al", "Ni", "Ni", "Ni", "Al", "Al", "Al", "Ni", "Ni", "Ni"], "cartesian_positions_angstrom": [[-5.713, 3.064, -19.274], [-8.728, 3.051, -19.248], [-2.775, 3.073, -19.265], [-4.264, 4.963, -18.623], [-1.24, 4.938, -18.628], [-7.24, 4.964, -18.616], [-2.763, 0.494, -18.052], [-8.694, 0.496, -18.043], [-5.762, 0.522, -17.99], [-7.127, 2.537, -17.392], [-1.4, 2.422, -17.368], [-4.236, 2.405, -17.384], [-5.725, 4.387, -16.775], [-8.702, 4.329, -16.748], [-2.792, 4.363, -16.728], [-1.26, 6.191, -16.276], [-4.224, 6.273, -16.272], [-8.676, 1.68, -15.551], [-5.695, 1.818, -15.141], [-2.811, 1.86, -15.096], [-4.668, 4.788, -14.275], [-0.623, 4.808, -14.19], [-6.634, 1.495, -12.368], [-2.305, 1.469, -12.305], [-8.904, 0.082, -12.255], [-4.489, 6.372, -12.02], [-6.72, 3.2, -10.108], [-2.212, 3.232, -10.106], [-8.923, 4.948, -10.04], [-4.476, 4.868, -9.9], [-4.466, 0.058, -7.762], [-6.716, 1.486, -7.842], [-8.937, 0.006, -7.8], [-2.22, 1.491, -7.847], [-4.468, 4.912, -5.585], [-6.702, 3.188, -5.585], [-8.936, 4.912, -5.585], [-2.234, 3.188, -5.585], [-4.468, 0.0, -3.351], [-6.702, 1.464, -3.351], [-8.936, 0.0, -3.351], [-2.234, 1.464, -3.351], [-4.468, 4.912, -1.117], [-6.702, 3.188, -1.117], [-8.936, 4.912, -1.117], [-2.234, 3.188, -1.117], [-4.468, 0.0, 1.117], [-6.702, 1.464, 1.117], [-8.936, 0.0, 1.117], [-2.234, 1.464, 1.117], [-4.468, 4.912, 3.351], [-6.702, 3.188, 3.351], [-8.936, 4.912, 3.351], [-2.234, 3.188, 3.351], [-4.468, 0.0, 5.585], [-6.702, 1.464, 5.585], [-8.936, 0.0, 5.585], [-2.234, 1.464, 5.585], [-4.47, 4.879, 7.774], [-6.718, 3.179, 7.843], [-8.938, 4.905, 7.774], [-2.222, 3.177, 7.844], [-4.483, 0.026, 9.932], [-0.011, 6.328, 10.017], [-2.246, 1.45, 10.088], [-6.713, 1.459, 10.095], [-8.939, 4.6, 12.014], [-4.499, 4.946, 12.177], [-2.266, 2.601, 12.693], [-6.609, 2.564, 12.72], [-0.06, 6.186, 14.163], [-5.96, 6.16, 14.247], [-3.089, 6.17, 14.245], [-1.586, 1.558, 14.924], [-7.461, 1.553, 14.926], [-4.542, 1.623, 14.96], [-0.061, 3.479, 15.394], [-3.028, 3.52, 15.45], [-6.028, 3.52, 15.464], [-1.547, 5.421, 16.015], [-7.511, 5.414, 16.024], [-4.528, 5.431, 16.11], [-0.06, 0.949, 16.716], [-3.053, 0.962, 16.758], [-6.006, 0.957, 16.769], [-1.547, 2.871, 17.314], [-7.512, 2.873, 17.324], [-4.526, 2.902, 17.349], [-3.016, 4.772, 17.966], [-6.034, 4.773, 17.968], [-0.068, 4.766, 17.936], [-4.523, 0.281, 18.615], [-7.523, 0.272, 18.596], [-1.54, 0.276, 18.594], [-3.035, 2.207, 19.218], [-6.016, 2.204, 19.219], [-0.069, 2.199, 19.211], [-4.526, 4.11, 19.834], [-7.519, 4.098, 19.83], [-1.543, 4.098, 19.833], [-3.023, 6.005, 20.476], [-6.024, 6.01, 20.471], [-0.071, 6.001, 20.47], [-4.523, 1.549, 21.094], [-7.516, 1.556, 21.084], [-1.549, 1.542, 21.103], [-3.039, 3.438, 21.707], [-6.014, 3.433, 21.712], [-0.065, 3.438, 21.717], [-4.528, 5.345, 22.34], [-7.51, 5.33, 22.325], [-1.544, 5.334, 22.392]]}}, {"contact_face": "(210)", "contact_strains_percent": [-0.4, -6.4], "area_angstrom2": 85.5, "formula": "Al50Cd21Ni45Te39Zn18", "electron_barrier_eV": 0.48, "hole_barrier_eV": 1.0, "interface_energy_J_per_m2": 1.26, "rough_electron_barriers_at_the_semiconductors_upper_and_lower_faces_from_the_field_in_its_middle_eV": [0.53, 0.43], "k_mesh": [4, 2, 1], "largest_force_eV_per_angstrom": 0.058, "relaxation_settled": true, "thickest_mixed_layer_angstrom": 0.0, "contact_atoms": 95, "contact_atoms_over_3.6_angstrom_from_the_semiconductors": 68, "structure_from_the_learned_potential": {"lattice_angstrom": [[0.0, 6.376, 0.0], [-13.403, 0.0, 0.0], [6.271, -1.786, 42.707]], "species": ["Al", "Al", "Al", "Al", "Al", "Ni", "Ni", "Ni", "Ni", "Ni", "Al", "Al", "Al", "Al", "Al", "Ni", "Ni", "Ni", "Ni", "Ni", "Al", "Al", "Al", "Al", "Al", "Cd", "Cd", "Cd", "Te", "Te", "Te", "Te", "Te", "Te", "Zn", "Zn", "Zn", "Cd", "Cd", "Cd", "Te", "Te", "Te", "Zn", "Te", "Zn", "Te", "Zn", "Te", "Te", "Cd", "Te", "Cd", "Te", "Cd", "Zn", "Te", "Zn", "Te", "Zn", "Te", "Te", "Cd", "Te", "Cd", "Te", "Cd", "Zn", "Te", "Zn", "Te", "Zn", "Te", "Te", "Cd", "Te", "Cd", "Te", "Cd", "Zn", "Te", "Zn", "Te", "Zn", "Te", "Te", "Cd", "Te", "Cd", "Te", "Cd", "Zn", "Zn", "Zn", "Te", "Te", "Te", "Te", "Te", "Te", "Cd", "Cd", "Cd", "Al", "Al", "Al", "Al", "Al", "Ni", "Ni", "Ni", "Ni", "Ni", "Al", "Al", "Al", "Al", "Al", "Ni", "Ni", "Ni", "Ni", "Ni", "Al", "Al", "Al", "Al", "Al", "Ni", "Ni", "Ni", "Ni", "Ni", "Al", "Al", "Al", "Al", "Al", "Ni", "Ni", "Ni", "Ni", "Ni", "Al", "Al", "Al", "Al", "Al", "Ni", "Ni", "Ni", "Ni", "Ni", "Al", "Al", "Al", "Al", "Al", "Ni", "Ni", "Ni", "Ni", "Ni", "Al", "Al", "Al", "Al", "Al", "Ni", "Ni", "Ni", "Ni", "Ni"], "cartesian_positions_angstrom": [[-11.505, 2.91, -19.29], [-0.796, 2.9, -19.273], [-6.153, 2.908, -19.251], [-3.477, 2.902, -19.252], [-8.836, 2.909, -19.241], [-12.857, 4.818, -18.519], [-4.812, 4.818, -18.498], [-2.122, 4.847, -18.459], [-10.171, 4.842, -18.417], [-7.5, 4.843, -18.41], [-3.472, 0.373, -17.899], [-11.516, 0.36, -17.89], [-6.156, 0.372, -17.87], [-0.789, 0.373, -17.823], [-8.835, 0.397, -17.788], [-12.836, 2.298, -17.383], [-7.478, 2.318, -17.328], [-10.215, 2.303, -17.327], [-2.131, 2.299, -17.329], [-4.823, 2.284, -17.253], [-3.451, 4.15, -16.588], [-0.793, 4.097, -16.57], [-8.851, 4.111, -16.519], [-11.528, 4.167, -16.54], [-6.153, 4.21, -16.518], [-11.63, 1.508, -15.171], [-3.175, 1.454, -15.148], [-6.404, 1.619, -15.095], [-12.987, 5.094, -14.435], [-4.617, 5.156, -14.41], [-8.742, 4.454, -13.992], [-2.23, 1.444, -12.423], [-11.128, 1.528, -12.38], [-6.661, 1.46, -12.305], [-8.926, 6.391, -12.264], [-13.332, 0.104, -12.065], [-4.451, 0.067, -11.922], [-2.218, 3.147, -10.11], [-11.133, 3.235, -10.094], [-6.767, 3.233, -10.074], [-8.946, 4.972, -9.998], [-0.01, 4.882, -10.004], [-4.457, 4.827, -9.917], [-8.941, 0.031, -7.763], [-11.178, 1.488, -7.864], [-4.468, 0.022, -7.759], [-6.704, 1.482, -7.852], [-13.396, 0.004, -7.782], [-2.227, 1.463, -7.85], [-8.936, 4.912, -5.585], [-11.169, 3.188, -5.585], [-4.468, 4.912, -5.585], [-6.702, 3.188, -5.585], [-13.403, 4.912, -5.585], [-2.234, 3.188, -5.585], [-8.936, 0.0, -3.351], [-11.169, 1.464, -3.351], [-4.468, 0.0, -3.351], [-6.702, 1.464, -3.351], [-13.403, 0.0, -3.351], [-2.234, 1.464, -3.351], [-8.936, 4.912, -1.117], [-11.169, 3.188, -1.117], [-4.468, 4.912, -1.117], [-6.702, 3.188, -1.117], [-13.403, 4.912, -1.117], [-2.234, 3.188, -1.117], [-8.936, 0.0, 1.117], [-11.169, 1.464, 1.117], [-4.468, 0.0, 1.117], [-6.702, 1.464, 1.117], [-13.403, 0.0, 1.117], [-2.234, 1.464, 1.117], [-8.936, 4.912, 3.351], [-11.169, 3.188, 3.351], [-4.468, 4.912, 3.351], [-6.702, 3.188, 3.351], [-13.403, 4.912, 3.351], [-2.234, 3.188, 3.351], [-8.936, 0.0, 5.585], [-11.169, 1.464, 5.585], [-4.468, 0.0, 5.585], [-6.702, 1.464, 5.585], [-13.403, 0.0, 5.585], [-2.234, 1.464, 5.585], [-8.932, 4.846, 7.751], [-11.192, 3.162, 7.835], [-4.481, 4.901, 7.812], [-6.685, 3.148, 7.853], [-13.409, 4.88, 7.754], [-2.241, 3.175, 7.835], [-8.921, 0.021, 9.858], [-4.414, 0.015, 10.002], [-13.389, 6.266, 9.998], [-11.17, 1.41, 10.068], [-2.184, 1.439, 10.084], [-6.704, 1.46, 10.156], [-13.373, 4.484, 11.972], [-9.09, 4.831, 12.064], [-4.186, 4.796, 12.134], [-11.156, 2.489, 12.692], [-7.586, 2.312, 12.732], [-2.311, 2.431, 12.74], [-13.29, 6.053, 14.115], [-2.613, 6.03, 14.157], [-10.572, 6.037, 14.184], [-5.248, 6.105, 14.214], [-7.917, 6.046, 14.225], [-9.264, 1.553, 14.887], [-1.244, 1.476, 14.924], [-11.936, 1.481, 14.92], [-6.581, 1.526, 14.947], [-3.875, 1.534, 14.976], [-13.287, 3.413, 15.436], [-5.238, 3.45, 15.453], [-10.61, 3.446, 15.497], [-2.556, 3.45, 15.506], [-7.92, 3.454, 15.519], [-1.223, 5.349, 16.074], [-11.953, 5.347, 16.071], [-6.574, 5.352, 16.109], [-9.264, 5.373, 16.152], [-3.902, 5.368, 16.164], [-13.285, 0.9, 16.864], [-10.605, 0.915, 16.871], [-7.927, 0.92, 16.879], [-5.239, 0.921, 16.888], [-2.554, 0.907, 16.899], [-1.214, 2.846, 17.488], [-3.897, 2.859, 17.495], [-6.581, 2.85, 17.497], [-9.27, 2.851, 17.501], [-11.95, 2.844, 17.487], [-13.286, 4.771, 18.14], [-2.551, 4.768, 18.167], [-5.242, 4.772, 18.169], [-7.921, 4.773, 18.166], [-10.615, 4.77, 18.155], [-1.212, 0.304, 18.858], [-3.897, 0.301, 18.85], [-6.582, 0.312, 18.861], [-9.269, 0.306, 18.832], [-11.952, 0.306, 18.851], [-13.284, 2.27, 19.485], [-2.556, 2.267, 19.478], [-5.239, 2.27, 19.483], [-7.925, 2.27, 19.483], [-10.611, 2.267, 19.484], [-1.219, 4.201, 20.18], [-3.894, 4.194, 20.184], [-6.582, 4.207, 20.171], [-9.269, 4.199, 20.172], [-11.95, 4.206, 20.166], [-13.286, 6.141, 20.856], [-2.558, 6.134, 20.855], [-5.239, 6.137, 20.851], [-7.926, 6.14, 20.844], [-10.607, 6.141, 20.843], [-1.226, 1.725, 21.476], [-3.889, 1.721, 21.466], [-6.581, 1.73, 21.474], [-9.269, 1.72, 21.468], [-11.949, 1.728, 21.497], [-13.293, 3.635, 22.192], [-2.559, 3.629, 22.214], [-5.234, 3.632, 22.182], [-7.928, 3.634, 22.177], [-10.604, 3.634, 22.18], [-1.224, 5.558, 22.855], [-3.895, 5.553, 22.842], [-6.584, 5.547, 22.833], [-9.266, 5.559, 22.833], [-11.949, 5.559, 22.832]]}, "structure_relaxed_in_r2scan": {"lattice_angstrom": [[0.0, 6.376, 0.0], [-13.403, 0.0, 0.0], [6.278, -1.859, 42.68]], "species": ["Al", "Al", "Al", "Al", "Al", "Ni", "Ni", "Ni", "Ni", "Ni", "Al", "Al", "Al", "Al", "Al", "Ni", "Ni", "Ni", "Ni", "Ni", "Al", "Al", "Al", "Al", "Al", "Cd", "Cd", "Cd", "Te", "Te", "Te", "Te", "Te", "Te", "Zn", "Zn", "Zn", "Cd", "Cd", "Cd", "Te", "Te", "Te", "Zn", "Te", "Zn", "Te", "Zn", "Te", "Te", "Cd", "Te", "Cd", "Te", "Cd", "Zn", "Te", "Zn", "Te", "Zn", "Te", "Te", "Cd", "Te", "Cd", "Te", "Cd", "Zn", "Te", "Zn", "Te", "Zn", "Te", "Te", "Cd", "Te", "Cd", "Te", "Cd", "Zn", "Te", "Zn", "Te", "Zn", "Te", "Te", "Cd", "Te", "Cd", "Te", "Cd", "Zn", "Zn", "Zn", "Te", "Te", "Te", "Te", "Te", "Te", "Cd", "Cd", "Cd", "Al", "Al", "Al", "Al", "Al", "Ni", "Ni", "Ni", "Ni", "Ni", "Al", "Al", "Al", "Al", "Al", "Ni", "Ni", "Ni", "Ni", "Ni", "Al", "Al", "Al", "Al", "Al", "Ni", "Ni", "Ni", "Ni", "Ni", "Al", "Al", "Al", "Al", "Al", "Ni", "Ni", "Ni", "Ni", "Ni", "Al", "Al", "Al", "Al", "Al", "Ni", "Ni", "Ni", "Ni", "Ni", "Al", "Al", "Al", "Al", "Al", "Ni", "Ni", "Ni", "Ni", "Ni", "Al", "Al", "Al", "Al", "Al", "Ni", "Ni", "Ni", "Ni", "Ni"], "cartesian_positions_angstrom": [[-11.503, 2.952, -19.278], [-0.804, 2.937, -19.263], [-6.165, 2.948, -19.248], [-3.477, 2.939, -19.247], [-8.842, 2.943, -19.219], [-12.858, 4.827, -18.499], [-4.824, 4.828, -18.482], [-2.125, 4.85, -18.466], [-10.167, 4.851, -18.408], [-7.508, 4.844, -18.403], [-3.468, 0.369, -17.901], [-11.512, 0.36, -17.888], [-6.17, 0.371, -17.867], [-0.802, 0.368, -17.802], [-8.838, 0.4, -17.76], [-12.843, 2.293, -17.388], [-7.474, 2.318, -17.317], [-10.223, 2.3, -17.308], [-2.134, 2.286, -17.322], [-4.827, 2.286, -17.276], [-3.448, 4.14, -16.6], [-0.804, 4.079, -16.576], [-8.851, 4.1, -16.5], [-11.533, 4.157, -16.558], [-6.144, 4.203, -16.538], [-11.636, 1.475, -15.191], [-3.153, 1.432, -15.168], [-6.408, 1.612, -15.109], [-12.97, 5.093, -14.456], [-4.621, 5.15, -14.431], [-8.75, 4.409, -13.952], [-2.227, 1.427, -12.418], [-11.141, 1.52, -12.377], [-6.654, 1.445, -12.3], [-8.934, 6.384, -12.302], [-13.328, 0.088, -12.071], [-4.45, 0.059, -11.927], [-2.22, 3.139, -10.142], [-11.125, 3.239, -10.119], [-6.776, 3.236, -10.107], [-8.945, 4.982, -9.997], [-0.012, 4.876, -9.993], [-4.456, 4.821, -9.909], [-8.94, 0.034, -7.774], [-11.176, 1.495, -7.86], [-4.468, 0.03, -7.771], [-6.703, 1.489, -7.85], [-13.396, 0.01, -7.793], [-2.225, 1.471, -7.847], [-8.936, 4.912, -5.585], [-11.169, 3.188, -5.585], [-4.468, 4.912, -5.585], [-6.702, 3.188, -5.585], [-13.403, 4.912, -5.585], [-2.234, 3.188, -5.585], [-8.936, 0.0, -3.351], [-11.169, 1.464, -3.351], [-4.468, 0.0, -3.351], [-6.702, 1.464, -3.351], [-13.403, 0.0, -3.351], [-2.234, 1.464, -3.351], [-8.936, 4.912, -1.117], [-11.169, 3.188, -1.117], [-4.468, 4.912, -1.117], [-6.702, 3.188, -1.117], [-13.403, 4.912, -1.117], [-2.234, 3.188, -1.117], [-8.936, 0.0, 1.117], [-11.169, 1.464, 1.117], [-4.468, 0.0, 1.117], [-6.702, 1.464, 1.117], [-13.403, 0.0, 1.117], [-2.234, 1.464, 1.117], [-8.936, 4.912, 3.351], [-11.169, 3.188, 3.351], [-4.468, 4.912, 3.351], [-6.702, 3.188, 3.351], [-13.403, 4.912, 3.351], [-2.234, 3.188, 3.351], [-8.936, 0.0, 5.585], [-11.169, 1.464, 5.585], [-4.468, 0.0, 5.585], [-6.702, 1.464, 5.585], [-13.403, 0.0, 5.585], [-2.234, 1.464, 5.585], [-8.932, 4.857, 7.755], [-11.194, 3.168, 7.85], [-4.484, 4.909, 7.808], [-6.69, 3.15, 7.869], [-13.41, 4.886, 7.748], [-2.246, 3.186, 7.847], [-8.922, 0.026, 9.882], [-4.406, 0.024, 10.018], [-13.392, 6.281, 10.003], [-11.168, 1.42, 10.065], [-2.186, 1.456, 10.08], [-6.703, 1.468, 10.16], [-13.384, 4.52, 11.964], [-9.092, 4.868, 12.103], [-4.172, 4.84, 12.164], [-11.197, 2.507, 12.706], [-7.546, 2.354, 12.758], [-2.303, 2.453, 12.755], [-13.288, 6.079, 14.121], [-2.605, 6.053, 14.182], [-10.577, 6.064, 14.21], [-5.251, 6.134, 14.237], [-7.916, 6.069, 14.248], [-9.266, 1.569, 14.918], [-1.244, 1.505, 14.924], [-11.935, 1.511, 14.923], [-6.59, 1.551, 14.949], [-3.868, 1.558, 14.976], [-13.285, 3.432, 15.439], [-5.244, 3.467, 15.447], [-10.619, 3.464, 15.503], [-2.554, 3.471, 15.512], [-7.915, 3.477, 15.525], [-1.218, 5.362, 16.072], [-11.958, 5.362, 16.068], [-6.574, 5.366, 16.116], [-9.272, 5.385, 16.15], [-3.897, 5.382, 16.16], [-13.283, 0.892, 16.856], [-10.614, 0.904, 16.877], [-7.924, 0.908, 16.884], [-5.239, 0.914, 16.876], [-2.554, 0.897, 16.894], [-1.215, 2.828, 17.471], [-3.896, 2.842, 17.483], [-6.58, 2.834, 17.481], [-9.269, 2.832, 17.485], [-11.954, 2.826, 17.48], [-13.286, 4.76, 18.128], [-2.55, 4.757, 18.158], [-5.244, 4.757, 18.158], [-7.922, 4.761, 18.163], [-10.616, 4.761, 18.147], [-1.212, 0.29, 18.858], [-3.898, 0.286, 18.841], [-6.579, 0.288, 18.865], [-9.271, 0.298, 18.831], [-11.955, 0.288, 18.869], [-13.285, 2.26, 19.477], [-2.558, 2.255, 19.467], [-5.24, 2.256, 19.476], [-7.921, 2.259, 19.472], [-10.611, 2.257, 19.474], [-1.22, 4.188, 20.185], [-3.893, 4.18, 20.177], [-6.578, 4.195, 20.176], [-9.269, 4.189, 20.174], [-11.953, 4.194, 20.153], [-13.29, 6.122, 20.853], [-2.56, 6.117, 20.845], [-5.234, 6.121, 20.846], [-7.926, 6.124, 20.834], [-10.604, 6.122, 20.842], [-1.229, 1.709, 21.456], [-3.887, 1.709, 21.444], [-6.579, 1.71, 21.468], [-9.268, 1.712, 21.44], [-11.948, 1.703, 21.481], [-13.292, 3.606, 22.187], [-2.56, 3.605, 22.214], [-5.227, 3.603, 22.179], [-7.928, 3.608, 22.175], [-10.606, 3.608, 22.172], [-1.227, 5.535, 22.847], [-3.892, 5.532, 22.847], [-6.579, 5.522, 22.827], [-9.26, 5.534, 22.825], [-11.953, 5.537, 22.836]]}}, {"contact_face": "(100)", "contact_strains_percent": [4.7, -0.4], "area_angstrom2": 85.5, "formula": "Al40Cd21Ni41Te41Zn18", "electron_barrier_eV": 0.36, "hole_barrier_eV": 1.12, "interface_energy_J_per_m2": 1.46, "rough_electron_barriers_at_the_semiconductors_upper_and_lower_faces_from_the_field_in_its_middle_eV": [0.49, 0.23], "k_mesh": [4, 2, 1], "largest_force_eV_per_angstrom": 0.064, "relaxation_settled": true, "thickest_mixed_layer_angstrom": 0.0, "contact_atoms": 81, "contact_atoms_over_3.6_angstrom_from_the_semiconductors": 54, "structure_from_the_learned_potential": {"lattice_angstrom": [[0.0, 6.376, 0.0], [-13.403, 0.0, 0.0], [-3.633, 2.424, 41.478]], "species": ["Ni", "Ni", "Ni", "Ni", "Ni", "Ni", "Ni", "Ni", "Ni", "Ni", "Al", "Al", "Al", "Al", "Al", "Al", "Al", "Al", "Al", "Al", "Ni", "Ni", "Ni", "Ni", "Ni", "Ni", "Te", "Te", "Cd", "Cd", "Cd", "Te", "Te", "Te", "Te", "Zn", "Zn", "Te", "Zn", "Te", "Cd", "Te", "Cd", "Te", "Cd", "Zn", "Te", "Zn", "Te", "Zn", "Te", "Te", "Cd", "Te", "Cd", "Te", "Cd", "Zn", "Te", "Zn", "Te", "Zn", "Te", "Te", "Cd", "Te", "Cd", "Te", "Cd", "Zn", "Te", "Zn", "Te", "Zn", "Te", "Te", "Cd", "Te", "Cd", "Te", "Cd", "Zn", "Te", "Zn", "Te", "Zn", "Te", "Te", "Cd", "Te", "Cd", "Te", "Cd", "Zn", "Zn", "Zn", "Te", "Te", "Te", "Te", "Te", "Cd", "Cd", "Cd", "Te", "Te", "Ni", "Ni", "Ni", "Ni", "Ni", "Al", "Al", "Al", "Al", "Al", "Al", "Al", "Al", "Al", "Al", "Ni", "Ni", "Ni", "Ni", "Ni", "Ni", "Ni", "Ni", "Ni", "Ni", "Al", "Al", "Al", "Al", "Al", "Al", "Al", "Al", "Al", "Al", "Ni", "Ni", "Ni", "Ni", "Ni", "Ni", "Ni", "Ni", "Ni", "Ni", "Al", "Al", "Al", "Al", "Al", "Al", "Al", "Al", "Al", "Al"], "cartesian_positions_angstrom": [[-9.953, 2.429, -19.152], [-0.539, 3.694, -19.126], [-12.605, 1.179, -19.119], [-8.636, 6.295, -19.081], [-4.56, 4.99, -19.076], [-11.252, 4.976, -19.088], [-1.91, 6.258, -19.071], [-3.298, 2.466, -19.045], [-5.807, 1.155, -19.036], [-7.245, 3.703, -18.997], [-13.246, 5.616, -17.783], [-9.34, 4.26, -17.706], [-3.858, 0.494, -17.686], [-1.261, 1.828, -17.689], [-6.583, 5.708, -17.657], [-5.258, 3.113, -17.654], [-11.907, 3.056, -17.675], [-2.509, 4.293, -17.65], [-7.966, 1.799, -17.619], [-10.623, 0.62, -17.604], [-8.646, 6.151, -16.493], [-12.777, 1.125, -16.408], [-0.408, 3.744, -16.397], [-1.795, 6.188, -16.371], [-7.324, 3.839, -16.348], [-11.26, 5.078, -16.306], [-5.102, 3.495, -15.044], [-3.98, 6.304, -15.038], [-1.762, 2.175, -14.912], [-7.586, 1.602, -14.931], [-11.554, 2.787, -14.841], [-13.285, 5.614, -14.729], [-9.152, 4.694, -14.571], [-11.111, 1.51, -12.337], [-6.814, 1.302, -12.256], [-9.02, 6.179, -12.229], [-4.375, 0.259, -12.189], [-2.136, 1.661, -12.165], [-13.368, 0.152, -12.101], [-4.489, 4.94, -10.119], [-6.72, 3.193, -10.097], [-13.345, 4.941, -10.02], [-11.176, 3.137, -10.023], [-8.974, 4.854, -9.98], [-2.213, 3.334, -9.887], [-8.922, 0.01, -7.782], [-11.167, 1.45, -7.803], [-4.491, -0.012, -7.817], [-6.698, 1.481, -7.853], [-13.396, 0.014, -7.775], [-2.246, 1.452, -7.817], [-8.936, 4.912, -5.585], [-11.169, 3.188, -5.585], [-4.468, 4.912, -5.585], [-6.702, 3.188, -5.585], [-13.403, 4.912, -5.585], [-2.234, 3.188, -5.585], [-8.936, 0.0, -3.351], [-11.169, 1.464, -3.351], [-4.468, 0.0, -3.351], [-6.702, 1.464, -3.351], [-13.403, 0.0, -3.351], [-2.234, 1.464, -3.351], [-8.936, 4.912, -1.117], [-11.169, 3.188, -1.117], [-4.468, 4.912, -1.117], [-6.702, 3.188, -1.117], [-13.403, 4.912, -1.117], [-2.234, 3.188, -1.117], [-8.936, 0.0, 1.117], [-11.169, 1.464, 1.117], [-4.468, 0.0, 1.117], [-6.702, 1.464, 1.117], [-13.403, 0.0, 1.117], [-2.234, 1.464, 1.117], [-8.936, 4.912, 3.351], [-11.169, 3.188, 3.351], [-4.468, 4.912, 3.351], [-6.702, 3.188, 3.351], [-13.403, 4.912, 3.351], [-2.234, 3.188, 3.351], [-8.936, 0.0, 5.585], [-11.169, 1.464, 5.585], [-4.468, 0.0, 5.585], [-6.702, 1.464, 5.585], [-13.403, 0.0, 5.585], [-2.234, 1.464, 5.585], [-8.902, 4.918, 7.809], [-11.171, 3.293, 7.724], [-4.489, 4.818, 7.727], [-6.722, 3.146, 7.814], [-13.418, 4.97, 7.9], [-2.212, 3.174, 7.831], [-13.339, 0.282, 10.008], [-8.916, 0.059, 9.957], [-4.545, 6.179, 9.941], [-2.378, 1.354, 10.006], [-11.041, 1.626, 10.007], [-6.664, 1.439, 10.068], [-4.732, 4.668, 12.226], [-8.963, 5.301, 12.456], [-3.329, 2.031, 12.611], [-6.98, 2.588, 12.618], [-10.423, 2.233, 12.729], [-13.115, 6.065, 12.746], [-0.165, 2.993, 12.883], [-6.822, 4.948, 13.997], [-10.862, 6.128, 14.082], [-8.379, 0.931, 14.098], [-1.433, 0.968, 14.152], [-4.151, 6.159, 14.143], [-6.206, 0.506, 15.289], [-7.576, 2.931, 15.309], [-3.463, 1.686, 15.397], [-11.584, 4.21, 15.422], [-4.901, 4.248, 15.399], [-2.204, 5.501, 15.424], [-8.907, 5.409, 15.421], [-12.855, 0.396, 15.449], [-10.231, 1.698, 15.438], [-0.821, 2.966, 15.46], [-6.9, 4.839, 16.733], [-2.871, 3.611, 16.772], [-10.901, 6.122, 16.788], [-8.203, 1.051, 16.786], [-1.42, 1.038, 16.81], [-4.236, 6.172, 16.802], [-5.476, 2.327, 16.795], [-0.186, 4.836, 16.844], [-12.203, 2.349, 16.863], [-9.574, 3.574, 16.854], [-7.523, 2.951, 18.175], [-6.216, 0.403, 18.165], [-4.875, 4.239, 18.196], [-10.212, 1.662, 18.231], [-8.878, 5.504, 18.198], [-0.839, 2.952, 18.24], [-12.876, 0.401, 18.232], [-11.555, 4.241, 18.25], [-3.496, 1.68, 18.194], [-2.192, 5.509, 18.204], [-8.203, 1.036, 19.587], [-6.875, 4.868, 19.584], [-5.523, 2.313, 19.6], [-10.874, 6.144, 19.629], [-9.529, 3.589, 19.62], [-1.502, 1.035, 19.588], [-0.164, 4.866, 19.607], [-12.21, 2.319, 19.648], [-4.206, 6.142, 19.582], [-2.863, 3.591, 19.599], [-7.52, 2.952, 20.977], [-6.203, 0.397, 20.991], [-4.883, 4.223, 20.993], [-10.21, 1.681, 21.03], [-8.886, 5.511, 20.997], [-0.849, 2.94, 20.998], [-12.878, 0.404, 21.005], [-11.52, 4.232, 21.036], [-3.518, 1.676, 20.976], [-2.18, 5.509, 20.979]]}, "structure_relaxed_in_r2scan": {"lattice_angstrom": [[0.0, 6.376, 0.0], [-13.403, 0.0, 0.0], [-3.63, 2.42, 41.459]], "species": ["Ni", "Ni", "Ni", "Ni", "Ni", "Ni", "Ni", "Ni", "Ni", "Ni", "Al", "Al", "Al", "Al", "Al", "Al", "Al", "Al", "Al", "Al", "Ni", "Ni", "Ni", "Ni", "Ni", "Ni", "Te", "Te", "Cd", "Cd", "Cd", "Te", "Te", "Te", "Te", "Zn", "Zn", "Te", "Zn", "Te", "Cd", "Te", "Cd", "Te", "Cd", "Zn", "Te", "Zn", "Te", "Zn", "Te", "Te", "Cd", "Te", "Cd", "Te", "Cd", "Zn", "Te", "Zn", "Te", "Zn", "Te", "Te", "Cd", "Te", "Cd", "Te", "Cd", "Zn", "Te", "Zn", "Te", "Zn", "Te", "Te", "Cd", "Te", "Cd", "Te", "Cd", "Zn", "Te", "Zn", "Te", "Zn", "Te", "Te", "Cd", "Te", "Cd", "Te", "Cd", "Zn", "Zn", "Zn", "Te", "Te", "Te", "Te", "Te", "Cd", "Cd", "Cd", "Te", "Te", "Ni", "Ni", "Ni", "Ni", "Ni", "Al", "Al", "Al", "Al", "Al", "Al", "Al", "Al", "Al", "Al", "Ni", "Ni", "Ni", "Ni", "Ni", "Ni", "Ni", "Ni", "Ni", "Ni", "Al", "Al", "Al", "Al", "Al", "Al", "Al", "Al", "Al", "Al", "Ni", "Ni", "Ni", "Ni", "Ni", "Ni", "Ni", "Ni", "Ni", "Ni", "Al", "Al", "Al", "Al", "Al", "Al", "Al", "Al", "Al", "Al"], "cartesian_positions_angstrom": [[-9.954, 2.422, -19.145], [-0.532, 3.702, -19.122], [-12.612, 1.172, -19.115], [-8.641, 6.276, -19.078], [-4.559, 4.991, -19.069], [-11.24, 4.987, -19.06], [-1.894, 6.272, -19.067], [-3.298, 2.466, -19.034], [-5.813, 1.156, -19.037], [-7.248, 3.692, -19.009], [-13.25, 5.626, -17.769], [-9.318, 4.244, -17.7], [-3.851, 0.497, -17.696], [-1.251, 1.832, -17.703], [-6.594, 5.684, -17.683], [-5.26, 3.113, -17.665], [-11.915, 3.051, -17.695], [-2.502, 4.311, -17.684], [-7.957, 1.791, -17.641], [-10.629, 0.619, -17.616], [-8.651, 6.135, -16.49], [-12.78, 1.123, -16.388], [-0.413, 3.756, -16.404], [-1.818, 6.185, -16.355], [-7.29, 3.826, -16.338], [-11.259, 5.076, -16.316], [-5.126, 3.519, -15.025], [-3.989, 6.255, -15.003], [-1.592, 2.123, -14.879], [-7.729, 1.63, -14.919], [-11.542, 2.774, -14.87], [-13.292, 5.587, -14.735], [-9.171, 4.68, -14.558], [-11.121, 1.509, -12.326], [-6.824, 1.284, -12.253], [-9.042, 6.168, -12.264], [-4.37, 0.259, -12.243], [-2.129, 1.666, -12.148], [-13.371, 0.14, -12.106], [-4.495, 4.953, -10.133], [-6.725, 3.19, -10.151], [-13.339, 4.938, -10.0], [-11.169, 3.131, -10.036], [-8.975, 4.856, -9.976], [-2.222, 3.35, -9.898], [-8.911, 0.014, -7.796], [-11.16, 1.453, -7.794], [-4.501, -0.011, -7.838], [-6.696, 1.499, -7.857], [-13.396, 0.027, -7.782], [-2.25, 1.458, -7.814], [-8.936, 4.912, -5.585], [-11.169, 3.188, -5.585], [-4.468, 4.912, -5.585], [-6.702, 3.188, -5.585], [-13.403, 4.912, -5.585], [-2.234, 3.188, -5.585], [-8.936, 0.0, -3.351], [-11.169, 1.464, -3.351], [-4.468, 0.0, -3.351], [-6.702, 1.464, -3.351], [-13.403, 0.0, -3.351], [-2.234, 1.464, -3.351], [-8.936, 4.912, -1.117], [-11.169, 3.188, -1.117], [-4.468, 4.912, -1.117], [-6.702, 3.188, -1.117], [-13.403, 4.912, -1.117], [-2.234, 3.188, -1.117], [-8.936, 0.0, 1.117], [-11.169, 1.464, 1.117], [-4.468, 0.0, 1.117], [-6.702, 1.464, 1.117], [-13.403, 0.0, 1.117], [-2.234, 1.464, 1.117], [-8.936, 4.912, 3.351], [-11.169, 3.188, 3.351], [-4.468, 4.912, 3.351], [-6.702, 3.188, 3.351], [-13.403, 4.912, 3.351], [-2.234, 3.188, 3.351], [-8.936, 0.0, 5.585], [-11.169, 1.464, 5.585], [-4.468, 0.0, 5.585], [-6.702, 1.464, 5.585], [-13.403, 0.0, 5.585], [-2.234, 1.464, 5.585], [-8.904, 4.938, 7.812], [-11.167, 3.307, 7.729], [-4.508, 4.812, 7.716], [-6.743, 3.138, 7.837], [-13.424, 4.968, 7.893], [-2.229, 3.176, 7.857], [-13.348, 0.294, 10.003], [-8.946, 0.07, 10.003], [-4.582, 6.148, 9.97], [-2.405, 1.321, 9.976], [-11.06, 1.667, 10.008], [-6.678, 1.436, 10.07], [-4.728, 4.639, 12.244], [-8.978, 5.3, 12.478], [-3.358, 1.964, 12.622], [-6.979, 2.572, 12.643], [-10.421, 2.238, 12.765], [-13.071, 6.143, 12.731], [-0.434, 3.102, 12.873], [-6.809, 4.936, 13.99], [-10.886, 6.12, 14.089], [-8.368, 0.911, 14.094], [-1.41, 0.955, 14.17], [-4.151, 6.138, 14.148], [-6.206, 0.478, 15.322], [-7.558, 2.921, 15.334], [-3.465, 1.671, 15.41], [-11.539, 4.201, 15.453], [-4.878, 4.233, 15.402], [-2.202, 5.466, 15.437], [-8.893, 5.409, 15.424], [-12.846, 0.395, 15.477], [-10.217, 1.708, 15.451], [-0.807, 2.962, 15.482], [-6.881, 4.839, 16.724], [-2.861, 3.584, 16.793], [-10.879, 6.131, 16.777], [-8.196, 1.038, 16.787], [-1.426, 1.016, 16.802], [-4.232, 6.158, 16.803], [-5.486, 2.321, 16.792], [-0.172, 4.839, 16.865], [-12.201, 2.348, 16.872], [-9.533, 3.567, 16.863], [-7.508, 2.94, 18.179], [-6.211, 0.393, 18.172], [-4.871, 4.236, 18.196], [-10.204, 1.659, 18.229], [-8.867, 5.505, 18.203], [-0.833, 2.942, 18.239], [-12.865, 0.394, 18.236], [-11.533, 4.238, 18.247], [-3.502, 1.665, 18.194], [-2.185, 5.495, 18.206], [-8.196, 1.036, 19.587], [-6.872, 4.857, 19.589], [-5.521, 2.312, 19.6], [-10.866, 6.135, 19.621], [-9.514, 3.586, 19.624], [-1.495, 1.022, 19.582], [-0.149, 4.858, 19.6], [-12.21, 2.316, 19.639], [-4.2, 6.144, 19.576], [-2.861, 3.578, 19.577], [-7.509, 2.942, 20.972], [-6.192, 0.391, 20.98], [-4.87, 4.229, 20.978], [-10.21, 1.671, 21.012], [-8.879, 5.514, 20.985], [-0.846, 2.934, 20.986], [-12.874, 0.392, 20.991], [-11.52, 4.22, 21.02], [-3.507, 1.669, 20.966], [-2.174, 5.5, 20.97]]}}], "notes_on_the_results": {"notes": ["the search could add or remove atoms at the chemical potentials given, as if from a reservoir, and the interface energy includes what that gained; had the two crystals been their only source, with pure elements left over or the alloy's proportions shifted, the same cells would give 1.54 J/m², or less if those elements reacted in turn"]}, "run_times": ["structure search with the learned potential PET-MAD, 6 runs (112 to 231 atoms): 384 to 1,528 s each on 16 vCPUs (AMD EPYC, Intel Xeon).", "r²SCAN relaxation in our DFT code, 3 runs (112 to 173 atoms): 149 to 458 s each on 16 vCPUs (AMD EPYC, Intel Xeon).", "r²SCAN single point in our DFT code (112 atoms): 1,207 s on 16 vCPUs (Intel Xeon).", "r²SCAN single point in our DFT code, 2 runs (161 to 173 atoms): 259 to 299 s each on 16 vCPUs (AMD EPYC)."]}